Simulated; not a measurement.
{"formula": "Rb3Na2RhF9", "space_group": "P-3m1", "property": "band gap", "method": {"name": "HSE06, without phonons or spin–orbit coupling", "program": "dft", "known_error": "In our one test on a magnet of a 4d or 5d metal HSE06's gap was about 2 eV wider than the measured one, and in 44 magnetic insulators of 3d metals it missed by 0.7 eV on average."}, "notes": ["Whether the gap is direct is judged in the zone of the magnetic cell, which is twice as large as the crystal's primitive cell and folds its bands.", "An atomic sphere holds only a third to three quarters of a 4d or 5d ion's spin.", "The remaining notes are on the crystal's structure and ground state.", "r²SCAN can choose the wrong magnetic order, or give one to a crystal that really has none."], "caution": "The crystal's structure or ground state is in some doubt; see the notes after the results.", "values": {"band_gap_eV": 1.66, "gap_type": "indirect, but nearly direct", "least_direct_gap_eV": 1.67, "sizes_of_the_largest_moments_within_atomic_spheres_μB": {"Rh": 0.62}}, "structure": {"cell": {"a": 6.105, "c": 7.499}, "sites": [["Rb", "1a", 0, 0, 0], ["Rb", "2d", "1/3", "2/3", 0.28], ["Na", "2d", "1/3", "2/3", 0.8344], ["Rh", "1b", 0, 0, 0.5], ["F", "3e", 0.5, 0, 0], ["F", "6i", 0.1495, 0.8505, 0.6457]], "relaxed_in": "r²SCAN", "starting_structure": "a calculated one from the Alexandria database"}, "ground_state": {"method": "r²SCAN", "program": "dft", "energy_above_hull_meV_per_atom": 27, "band_gap_eV": 0.23, "magnetic_order": "antiferromagnetic", "kind_of_order_is_decided_in_this_method": false}, "notes_on_the_results": {"notes": ["The remaining notes are on the crystal's structure and ground state.", "The magnetic order is undecided, since the lowest states are too close to rank with confidence.", "A distortion to a lower symmetry strains the crystal by up to 0.5% and shifts atoms by up to 0.05 Å, which is averaged out in the structure that is given.", "The ground state leaves out spin–orbit coupling, which is strong on Rh, and can change or remove the moments, and with them the order and any gap."]}, "run_times": {"this_property": ["HSE06 single point with band energies, 2 runs (30 atoms, 18 k-points, spin-polarised): 2.8 min (bands at 6 k-points) and 3.8 min (bands at 7 k-points) on 16 vCPUs."]}}